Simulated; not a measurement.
{"formula": "RhIrCl6", "space_group": "C2", "property": "refractive index and optical absorption", "method": {"name": "r²SCAN+rVV10 by independent particles, moved to HSE06's gap, without excitons, local fields, phonons or spin–orbit coupling", "program": "dft", "known_error": "In our tests on 54 crystals with direct gaps over 1.2 eV, it missed the refractive index measured below the gap by 3% on average, while Abbe numbers were about a quarter too high, and absorption near the edge was often only half the measured."}, "notes": ["Local fields would lower the index and the absorption most for light polarised perpendicular to its layers. In our tests on four layered semiconductors, that index less the one within the layers was 0.2 to 0.6 too high, so a large birefringence may be half the real one, and a small one many times too small or of the wrong sign. If p, d or f levels of Ir form a band edge, spin–orbit coupling mixes them, which can brighten a weak or forbidden transition, though not one that parity forbids.", "If this gap lies between the filled and the empty d levels of Ir and Rh, excitations within that shell can absorb light far below it.", "The onsets share the error of HSE06's gap. In our tests on 13 compounds of Ru, Rh or Os without moments, to which it gave under 2.3 eV, HSE06's gap was always wider than the measured one, by 0.35 eV on average.", "Coordinates of k are in the reciprocal axes of the conventional cell.", "The remaining notes are on the crystal's structure and ground state.", "In our tests on compounds of Rh, Ir, Pd, Pt or Au with oxygen or a halogen, the gap in r²SCAN+rVV10 was typically 30 to 50% narrower than HSE06's, which may itself be too wide.", "With spin–orbit coupling a gap in r²SCAN+rVV10 is usually too narrow, so it needn't be nearer the real one than the gap without."], "caution": "Some of these results are doubtful; see the notes after them.", "values": {"refractive_index_at_long_wavelengths": 2.26, "electronic_permittivity": 5.09, "refractive_index_at_589_nm": 2.4, "refractive_index_at_589_nm_by_polarisation": {"perpendicular to the ab plane": 2.22, "along b": 2.49, "along a": 2.49}, "birefringence_at_long_wavelengths": 0.2, "birefringence_at_589_nm": 0.271, "abbe_number": 8.4, "onset_of_direct_absorption_at_1_per_μm_eV": 2.87, "onset_above_band_gap_eV": 0.12, "onset_of_direct_absorption_at_10_per_μm_eV": 3.02, "direct_absorption_at_589_nm_per_μm": 0, "efficiency_of_an_ideal_solar_cell_0.5_μm_thick_by_direct_absorption_percent": 5.9}, "structure": {"cell": {"a": 5.995, "b": 10.386, "c": 5.96, "beta": 108.66}, "sites": [["Rh", "2a", 0, 0, 0], ["Ir", "2a", 0, 0.6668, 0], ["Cl", "4c", 0.2238, 0.8333, 0.2324], ["Cl", "4c", 0.2476, 0.508, 0.2307], ["Cl", "4c", 0.2479, 0.1588, 0.2308]], "relaxed_in": "r²SCAN+rVV10", "starting_structure": "a calculated one from the Open Quantum Materials Database"}, "ground_state": {"method": "r²SCAN+rVV10", "program": "dft", "energy_above_hull_meV_per_atom": 0, "magnetic_order": "none"}, "notes_on_the_results": {"notes": ["Every transition is moved up by 1.16 eV, which makes the least direct gap 2.86 eV, as in HSE06. The band gap in HSE06 is 2.75 eV, and without phonons nothing is absorbed between the two.", "The transition across r²SCAN+rVV10's least direct gap, at the zone-boundary point k = (0, 1, 0.5), is weak: its Kane energy 2|p|²/m is 0.09 eV, as a mean over polarisations. The first transition at that point whose mean Kane energy is 1 eV or more lies 2.55 eV higher.", "The polarisations' onsets lie close together: their spread, from where one reaches 1 per μm to where all do, is 0.04 eV.", "Up to 10 eV, the mean ε₂, smoothed by 0.1 eV, has 5 peaks, of which the lowest in energy and the most prominent are 4.1 at 3.2 eV, 2.9 at 3.9 eV, 7.2 at 6.0 eV and 3.3 at 7.7 eV.", "Sunlight (AM1.5G) offers 3.6 mA/cm² above the band gap of 2.75 eV, of which a film 500 nm thick on a mirror, with no reflection at its front, absorbs 2.6 by direct transitions. With only the radiative loss of a perfect absorber with that gap, a film's efficiency would be 5.9%.", "Spin–orbit coupling, which is left out, narrows the least direct gap by 0.18 eV, and may move the onsets by as much. The Abbe number would be lower, with the edge so near to blue light."]}, "run_times": {"this_property": ["HSE06 single point with band energies (8 atoms, 4×4×4 k-mesh, bands at 2 k-points): 25 s on 16 vCPUs (Intel Xeon).", "r²SCAN+rVV10 single point with independent-particle optics (8 atoms, 96 k-points, 24-point k-mesh for the optics, 82 bands, k·p interpolation between the k-points): 56 s on 4 vCPUs (Intel Xeon).", "r²SCAN+rVV10 single point with independent-particle optics (8 atoms, 96 k-points, 1 k-point for the optics, 24 empty bands): 21 s on 4 vCPUs (Intel Xeon).", "Together these used 12 vCPU-minutes."]}}